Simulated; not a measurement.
{"formula": "Tl2HfSe3", "space_group": "P2_1/m", "property": "point defect", "of": {"defect": "Tl on Se's site", "site": ["Se", "2e", 0.4526, 0.25, 0.2891]}, "method": {"name": "DD-RSH-CAM supercell at one k-point, with the atoms held where r²SCAN+rVV10 left them after a search in PBEsol, and corrected for its size", "program": "VASP 6.6.1, with our DFT code for the band gap and the permittivities, our DFT code for the step to the valence-band top, and pydefect 0.10.1 for the correction", "known_error": "This sort of defect wasn't checked systematically, but donors' levels deeper than 0.1 eV were 0.4 eV from measured ones on average, and anion vacancies' 0.2 eV. Any check of this hybrid's levels against measurement, here or in the notes, used r²SCAN's step from the supercell's highest filled level to the valence-band top. None was repeated with the hybrid's own step, which is used here. That step is calculated in our DFT code, and is taken to be the same in VASP."}, "notes": ["Charges from +3 to −3 were calculated, in a supercell of 48 atoms whose images lie 11.3 Å apart. There, at one mean-value k-point, away from Γ, VASP relaxed 26 defect structures with PBEsol, and then, with r²SCAN+rVV10, the best at each charge that the defect held. A relaxation stops, often at its first step in the second functional, once it is predicted to gain under 4 meV more in the first or 8 meV in the second, and that gain is counted. One that runs out of steps may have up to 50 meV left. The size correction (after Kumagai and Oba) uses a static permittivity of 21 to 29 by axis. Of three sites it is on the one that is lowest at a charge of −3, by 0.16 and 0.24 eV in PBEsol. Its other charges were started only there, and on another site its levels may differ.", "The remaining notes are on the crystal's structure and ground state.", "Without spin–orbit coupling, a narrow gap in r²SCAN+rVV10 of a compound of Sb, Te, Hg or Tl can be too wide as well as too narrow.", "With spin–orbit coupling a gap in r²SCAN+rVV10 is usually too narrow, so it needn't be nearer the real one than the gap without."], "caution": "Some of these results are doubtful; see the notes after them.", "structure": {"cell": {"a": 8.146, "b": 3.882, "c": 10.623, "beta": 97.39}, "sites": [["Tl", "2e", 0.0639, 0.25, 0.1587], ["Tl", "2e", 0.7504, 0.25, 0.5038], ["Hf", "2e", 0.4101, 0.25, 0.8345], ["Se", "2e", 0.1307, 0.25, 0.69], ["Se", "2e", 0.4526, 0.25, 0.2891], ["Se", "2e", 0.6913, 0.25, 0.0139]], "relaxed_in": "r²SCAN+rVV10", "starting_structure": "a measured one from the Crystallography Open Database"}, "values": {"host_band_gap_eV": 1.09, "stable_charges": null, "transition_levels": [{"charges": "+3/+2", "above_valence_band_eV": 0.34, "below_conduction_band_eV": 0.75}, {"charges": "+2/+1", "above_valence_band_eV": 0.62, "below_conduction_band_eV": 0.46}, {"charges": "+1/0", "above_valence_band_eV": null, "below_conduction_band_eV": null}, {"charges": "0/-1", "above_valence_band_eV": null, "below_conduction_band_eV": null}, {"charges": "-1/-2", "above_valence_band_eV": null, "below_conduction_band_eV": null}]}, "ground_state": {"method": "r²SCAN+rVV10", "program": "our DFT code", "energy_above_hull_meV_per_atom": 0, "magnetic_order": "none"}, "notes_on_the_results": {"notes": ["VASP then ran DD-RSH-CAM on seven of the defect's structures and on the perfect cell, with the atoms held. Those are the states that were stable in r²SCAN or might become so, and the hybrid hasn't tested any other charge. The valence-band top is the perfect cell's highest level, moved by DD-RSH-CAM's own step from its k-point to the true top, and the gap of 1.1 eV is DD-RSH-CAM's by our DFT code. These values leave out spin–orbit coupling, which narrows the ground state's gap by 0.13 eV. The step from the perfect cell's highest filled level to the valence-band top is 0.40 eV, by two DD-RSH-CAM runs in our DFT code on r²SCAN+rVV10's structures: the perfect supercell at its one k-point, and the crystal's own cell on a k-mesh. Having only one k-point shifts that level, usually downwards through the exact exchange, and counting the step from it cancels that error. DD-RSH-CAM's share of exact exchange falls from 100% at short range to 11% at long range, which is the inverse of the crystal's electronic permittivity, and is half way between at 0.4 Å. Where a band edge is made of d levels whose shell isn't full, DD-RSH-CAM's gap can be far too wide: by 1 to 3 eV in the monoxides from MnO to NiO (Liu et al., 2020, J. Phys.: Condens. Matter 32, 015502). In our tests it is 0.7 eV too wide in TiO₂, whose shell is empty, and in LiCoO₂, whose cobalt has no moment, it is 6.5 eV where HSE06 gives 4.2.", "The level (+3/+2) lies 0.34 eV above the valence-band top and 0.75 eV below the conduction-band bottom. (+2/+1) lies 0.62 eV above the valence-band top and 0.46 eV below the conduction-band bottom.", "At a charge of −2, with one unpaired electron and 59% of the atoms' spin on two Tl and two Hf, it has 2 Hf at 2.93 Å and 4 Tl at 3.07 to 3.13 Å, where Se had 2 Hf at 2.67 Å and 1 Tl at 3.11 Å, and lies 0.3 Å off the site. At a charge of −1, with two unpaired electrons and 45% of the atoms' spin on one Tl and two Hf, it has 2 Hf at 2.99 Å and 4 Tl at 3.14 to 3.19 Å, where Se had 2 Hf at 2.67 Å and 2 Tl at 3.11 to 3.29 Å, and lies 0.3 Å off the site. At a charge of 0, with one unpaired electron and 37% of the atoms' spin on two Tl, it has 2 Hf at 3.01 to 3.09 Å and 4 Tl at 3.12 to 3.31 Å, where Se had 2 Hf at 2.67 Å and 3 Tl at 3.11 to 3.50 Å, and lies 0.3 Å off the site. At a charge of +1, with two unpaired electrons and 58% of the atoms' spin on one Tl and two Hf, it has 2 Hf at 3.11 Å and 4 Tl at 3.27 to 3.45 Å, where Se had 2 Hf at 2.67 Å and 4 Tl at 3.11 to 3.50 Å. At a charge of +2, with one unpaired electron and 84% of the atoms' spin on four Hf and one Tl, it has 2 Hf at 3.10 Å, 4 Tl at 3.27 to 3.52 Å and 1 Se at 3.70 Å, where Se had 2 Hf at 2.67 Å, 4 Tl at 3.11 to 3.50 Å and 1 Se at 3.71 Å.", "No charge more positive than +3 was calculated, though it may reach one, so a level may be missing. Each charge's spin was chosen at a k-point that splits degenerate levels, and in PBEsol unless another came close there, so a higher one may be the true one. Only the nearest neighbours are listed, so longer bonds may be left out.", "The study in r²SCAN has these doubts, which the hybrid hasn't tested. A separate search, for the crystal's doping limits, found this defect lower, with a formation energy at the valence-band top of 2.74 eV at a charge of −1, though perhaps on another site. So a stable charge or a level may be missing or wrong here.", "In r²SCAN another spin lay about as low at a charge of +1 and −1. The hybrid wasn't run with that spin, so such a charge may be more stable than it seems here.", "The charges +1, 0 and −1 are stable by 0.11 eV at most, which is within this method's error, so they may not all be stable.", "At some charges this defect may have a lower structure than the one that is described here, on this site or another. So the values that this is likeliest to change aren't given, and the others are for the structures that were found."]}, "run_times": {"this_property": ["Our DFT code, r²SCAN DFPT permittivity and Born charges with their ground state (12 atoms, 120 k-points, further k-points of its own for the field's response): 9 s on one H100 GPU.", "Our DFT code, RPA@r²SCAN dielectric matrix at one q-point with its ground state (12 atoms, 2 k-points, 1,390 empty bands, 150 eV screening cutoff): 62 s on 16 vCPUs (Intel Xeon).", "Our DFT code, DD-RSH-CAM single point (12 atoms, 48 k-points): 7.3 min on 16 vCPUs (Intel Xeon).", "Our DFT code, DD-RSH-CAM's screened stand-in single point with band energies (12 atoms, 48 k-points, bands at 1 k-point): 8.4 min on 16 vCPUs (Intel Xeon).", "Our DFT code, r²SCAN single point, 2 runs (12 atoms): 16 s (30 k-points) and 35 s (120 k-points) on 4 vCPUs (AMD EPYC).", "Our DFT code, r²SCAN single point with band energies (12 atoms, 72 k-points, bands at 137 k-points): 18 s on 16 vCPUs (AMD EPYC).", "Our DFT code, r²SCAN single point with band energies (12 atoms, 72 k-points, bands at 28 k-points): 30 s on 4 vCPUs (AMD EPYC).", "Our DFT code, HSE06 single point with band energies (12 atoms, 48 k-points, bands at 1 k-point): 3.3 min on 16 vCPUs (AMD EPYC).", "Our DFT code, r²SCAN single point with band energies (12 atoms, 70 k-points, bands at 4 k-points): 19 s on 4 vCPUs (AMD EPYC).", "Our DFT code, r²SCAN DFPT Γ-point phonons, permittivity and Born charges with their ground state (12 atoms, 72 k-points, 270-point k-mesh for the density and further k-points of its own for the field's response): 11 s on one H100 GPU.", "pydefect, finite-size charge corrections, 36 runs: 1 to 3 s each on 4 vCPUs, summing to 75 s.", "Our DFT code, DD-RSH-CAM single point of the perfect supercell for the step to the valence-band top (48 atoms, 1 k-point): 22 s on 16 vCPUs (Intel Xeon).", "Our DFT code, DD-RSH-CAM single point with band edges for the step to the valence-band top (12 atoms, 63 k-points): 28 s on 16 vCPUs (Intel Xeon).", "Its runs, timed or not, include those on the perfect crystal, and the semilocal search for the defect's structures."]}}